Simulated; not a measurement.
{"fragment": "SiH3N(CH3)2", "formula": "SiC2H9N", "covered_by": "Cl*, 6 in the cell, or 5.7 a nm²", "face": "δ-Ni₂Si(100)", "about": "Part of a network of reactions for the thermal atomic layer deposition of Ni2Si on itself. The slab was cut from the crystal at rev-vdW-DF2's lattice (a = 5.016, b = 3.715, c = 7.040 Å), and is 6.9 Å thick, with its lowest 44% of atoms held and Ni outermost. In rev-vdW-DF2 it had the lowest surface energy, by only 1 to 3%, of 57 endings of 9 low-index faces that aren't polar, each in its smallest cell, at chemical potentials midway between those of the film's equilibria with its two neighbouring solids. In rev-vdW-DF2's tests of this slab with Cl, CO and an adatom, a finer k-mesh than the energies' moved an energy of adsorption by up to 0.007 eV (0.5%), a wider cell (where the site was the same) by 0.009 eV (0.7%), and more held layers by 0.07 eV (5.0%), where the percentages are of those energies' mean size. The film is taken to be this form of the crystal, though it may grow in another, or be amorphous.", "method": "Plane-wave PAW DFT in our DFT code. rev-vdW-DF2 made the structures and vibrations, from starts that learned potentials proposed, and r²SCAN+rVV10, optB88-vdW and RPBE are single points on those structures. optB88-vdW is close kin to rev-vdW-DF2, so their agreement shows little. RPBE has no dispersion, so it binds large fragments too weakly, to the slab and to each other. A star marks what is adsorbed. Energies are electronic, with no zero-point energy unless they say so. PET-MAD ran with D3 dispersion. The slab is Ni48Si24, with its lowest 32 atoms held, in a cell of 1.05 nm² by 25 Å, with a dipole correction. Its k-mesh is 2×2 shifted for structures and 3×3 for energies, which are extrapolated from a Gaussian smearing of 0.2 eV. Each energy had a search for lower electronic states. rev-vdW-DF2's also tested for a magnet, and the other methods have spin only where it found one. In a bond or a structure the slab's atoms are marked (s) and the layer's (l), and z is from the slab's highest atom under the layer alone. Atoms count as bonded within 1.22 times the sum of their covalent radii plus 0.1 Å, and hollows of different stacking aren't told apart. Wavenumbers are with the slab held still, so by the reduced mass the stretch of a bond to one of its atoms is too low, by up to about half where that atom is much the lighter. The layer is held still too, so the stretch of a heavy atom's bond to one of its light atoms can be several times too low. The layer's copies are spectators, and whatever the equation names is added to them. Every structure has that same count, which stay whole on the slab but are arranged anew, and its energy is taken against the layer alone, as its own search arranged it, which needn't be the lowest way. What is added can squeeze the spectators into the rest of a small cell, which can cost more than on a wide face at this coverage. Only a metal atom that is added, bare or in a complex, may bond to spectators, and not if one of its ligands is their like. Any other bond to one counts as another species, and so as another step. Whether such a layer would form, or last at a process's temperature, isn't tested here.", "the_layer_alone_in_rev-vdW-DF2": {"copies_by_their_bonds": {"Cl to 2 Ni": 4, "Cl to 1 Ni and 1 Si": 2}}, "known_errors": ["Against 9 binding energies of H, O and small molecules on Ru, Rh and Ir, derived from measurements, the mean absolute error was 0.33 eV (29% of the mean size) in rev-vdW-DF2, 0.49 (43%) in r²SCAN+rVV10, 0.33 (29%) in optB88-vdW and 0.29 (25%) in RPBE. In rev-vdW-DF2, all of them were too strong. RPBE's error is mostly that of NH₃ and two alkanes, which it binds too weakly or not at all. In rev-vdW-DF2, 7 differences between them of over 0.2 eV (0.61 on average) were 25% off, and 100% had the right sign. So rev-vdW-DF2 missed our pass mark (0.2 eV and 25%, with differences under 50% off and 85% right in sign). Trends between faces are barely tested. No measured case had a halogen, a precursor or a large ligand, or was on Mo or a compound.", "That check is of clean faces. Among spectators only two values were checked, water's binding among O on Ru and CO's barrier to burning among O on Rh (with 0.44 of a layer, against the measured 0.5), and the mean absolute error was 0.18 eV (20% of the mean size) in rev-vdW-DF2, 0.33 (37%) in r²SCAN+rVV10, 0.18 (21%) in optB88-vdW and 0.27 (30%) in RPBE. These are too few for a pass.", "A lower arrangement may exist. A fragment that is no step's reactant has seldom had such a start.", "Of 161 random states and tops on covered faces, a search twice as long from another seed found one lower by over 0.1 eV for 29 (18%), by 1.12 eV at most, and only a higher one for 25. It found one for 1 of the 2 that had none.", "In 14 random cases with no spin in the narrower cells, VASP's r²SCAN+rVV10 gave the saddles' heights over their two ends within 0.008 eV of this program's on average (1.0% of their mean size), and 0.04 eV at worst."], "search": "The learned potential PET-MAD relaxed 56 starts, and then 48 changes to the lowest. The starts brought the free molecule down onto the layer or into a hole in it, or took its poses from the clean face, so a lower form may lie behind a barrier. One more had DFT's state on the clean face, held while the spectators settled. Some were set aside, as it broke up (7 starts). Another learned potential relaxed the lowest again. DFT relaxed 5 of the proposed structures.", "reaction": "SiH3N(CH3)2(g) → SiH3N(CH3)2*", "its_energy_eV": {"covered": {"rev-vdW-DF2": -1.71, "r²SCAN+rVV10": -2.03, "optB88-vdW": -1.7, "RPBE": -0.55, "range": "1.48 eV, 99% of their mean size (0.33 eV without RPBE)", "signs": "agree"}, "clean": {"rev-vdW-DF2": -2.26, "r²SCAN+rVV10": -2.56, "optB88-vdW": -2.16, "RPBE": -1.14}}, "rise_from_the_clean_face_eV": {"rev-vdW-DF2": 0.54, "r²SCAN+rVV10": 0.53, "optB88-vdW": 0.46, "RPBE": 0.6, "range": "0.14 eV, 26% of their mean size (0.08 eV without RPBE)", "signs": "agree"}, "entrance": "PET-MAD pressed the molecule through the layer onto the slab and lifted it off in several ways, and DFT relaxed only the highest point of the lowest one or two, with the height of its centre held and springs that keep its bonds from stretching far, which can raise it. A point whose layer then moved by over 0.8 Å is passed over, so the easiest way in may be lower. It lay 2.1 Å from the slab, and at -0.52 eV against the free molecule in rev-vdW-DF2. So no clear barrier over the gas was seen, but the potential may hide one further in.", "in_rev-vdW-DF2": {"bonded": "Si to 2 Ni; H to 1 Ni (×2)", "bonded_on_the_clean_face": "N to 1 Ni; Si to 2 Ni and 1 Si; H to 1 Ni (×2)", "bonds_to_the_slab_Å": {"Si10–Ni(s)": [2.27, 2.36], "H11–Ni(s)": [1.54], "H12–Ni(s)": [1.57]}, "own_bonds_Å": {"C1–N5": 1.46, "N5–C6": 1.45, "N5–Si10": 1.71, "Si10–H11": 1.87, "Si10–H12": 1.71, "Si10–H13": 1.49}, "bader_charge_e": 0.25, "bader_charges_e": {"C1": 0.34, "N5": -1.45, "C6": 0.35, "Si10": 2.27}, "work_function_eV": {"the_layer_alone": 5.86, "with_it": 5.22}, "wavenumbers_cm-1": "43 63 106 126 135 164 216 221 272 331 370 419 425 578 662 750 789 980 1054 1071 1108 1119 1168 1270 1399 1416 1424 1427 1445 1468 1641 1702 2160 2890 2894 2939 2947 3002 3024", "to_the_nearest_spectators_Å": ["H8–Cl(l) 2.69", "H13–Cl(l) 2.70", "H7–Cl(l) 2.93"], "structure_Å": "C1 0.00 0.00 3.70; H2 -0.30 0.06 4.76; H3 0.99 -0.48 3.65; H4 0.10 1.02 3.31; N5 -0.97 -0.76 2.92; C6 -1.22 -2.10 3.42; H7 -1.90 -2.64 2.76; H8 -0.28 -2.68 3.49; H9 -1.67 -2.06 4.43; Si10 -1.81 0.00 1.64; H11 -0.41 0.99 0.90; H12 -3.03 -1.18 1.45; H13 -2.51 1.22 2.16; Ni(s) -0.95 0.57 -0.48; Ni(s) -2.68 -1.19 -0.09; Cl(l) 1.48 -2.74 1.45; Cl(l) -4.51 2.88 1.45; Cl(l) -1.17 -5.15 1.42"}, "doubts": ["Some of these results are doubtful; see the notes after them."], "notes_on_the_results": {"doubts": ["On PET-MAD 7 of 56 starts of SiH3N(CH3)2* broke up, so it may split where it reaches the slab, as most of those starts put it in a ready hole in the layer. Its state is only the lowest that stayed whole.", "In rev-vdW-DF2 1 of 5 starts of SiH3N(CH3)2* on the clean face didn't stay as they were. The lowest of those became SiH2N(CH3)2* + H*, 0.04 eV below the given state, which may be short-lived.", "On PET-MAD 17 of 112 starts of SiH3N(CH3)2* on the clean face broke up, so it may split as it lands. Its state is only the lowest that stayed whole."]}, "run_times": ["a search for a fragment's layers with the learned potential PET-MAD (86 atoms): 2,637 s on 16 vCPUs (AMD EPYC).", "anneals by molecular dynamics, and relaxations with a learned potential, and not DFT (78 atoms): 63 s on one shared H100.", "relaxations with a learned potential, and not DFT, 2 runs (78 to 91 atoms): 1 to 2 s each on one shared H100.", "rev-vdW-DF2 relaxation of a slab in our DFT code, 10 runs (78 to 91 atoms): 54 to 1,221 s each on 16 vCPUs (AMD EPYC, Intel Xeon).", "rev-vdW-DF2 single point on a slab in our DFT code, with a search for lower electronic states, 6 runs (78 to 91 atoms): 24 to 985 s each on 16 vCPUs (AMD EPYC, Intel Xeon).", "a search for a fragment's poses with the learned potential PET-MAD (85 atoms): 817 s on 16 vCPUs (AMD EPYC).", "a search for a fragment's poses among spectators with the learned potential PET-MAD (91 atoms): 784 s on 16 vCPUs (Intel Xeon).", "a search for spectators' places around a held fragment with the learned potential PET-MAD (91 atoms): 139 s on 16 vCPUs (AMD EPYC).", "r²SCAN+rVV10 single point on a slab in our DFT code, with a search for lower electronic states, 3 runs (78 to 91 atoms): 133 to 258 s each on 16 vCPUs (AMD EPYC).", "optB88-vdW single point on a slab in our DFT code, with a search for lower electronic states, 3 runs (78 to 91 atoms): 53 to 68 s each on 16 vCPUs (AMD EPYC).", "RPBE single point on a slab in our DFT code, with a search for lower electronic states, 3 runs (78 to 91 atoms): 35 to 57 s each on 16 vCPUs (AMD EPYC).", "rev-vdW-DF2 force constants of an adsorbate by finite differences in our DFT code, 3 runs (91 atoms): 363 to 1,376 s each on 16 vCPUs (AMD EPYC, Intel Xeon).", "rev-vdW-DF2 relaxation with a molecule's height held in our DFT code, with the learned potential PET-MAD choosing the steps, 2 runs (91 atoms): 168 to 304 s each on 16 vCPUs (AMD EPYC, Intel Xeon)."]}